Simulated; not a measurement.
{"formula": "SmCo3B2", "space_group": "P6/mmm", "property": "Bader charges", "method": {"name": "r²SCAN, with Bader's analysis of the density", "program": "our DFT code", "known_error": "In our tests on ten compounds of lanthanides with 4f in the core, our DFT code's charge on the lanthanide was 0.03 to 0.08 e higher than VASP's, and no other element's differed by more."}, "notes": ["A Bader charge is not an oxidation state: in a salt it's usually smaller, and in an alloy it also counts how the atoms share the space.", "Our own script averages the atoms' charges, and gives any maximum of the density on a bond between two like atoms of a non-metal or metalloid to those atoms.", "Electrons between the atoms, as in an electride, count as an atom's unless the density has a maximum there.", "The remaining notes are on the crystal's structure and ground state.", "Sm is calculated as trivalent, with its 4f electrons held in the core, so their moment and levels are left out. Its PAW file is pslibrary's, regenerated with an added f projector that was set by agreement with VASP.", "r²SCAN puts the magnetic metals Cr, Fe and Co too low in energy beside many of their compounds, so one that has been made can seem unstable, most of all where that element is among its competing phases.", "r²SCAN can give a metal moments that are too large, or that the real one lacks, and can choose the wrong order."], "values": {"mean_charges_e": {"Sm": 1.42, "Co": -0.14, "B": -0.5}, "mean_basin_volumes_Å3": {"Sm": 15.3, "Co": 11.2, "B": 8.6}}, "structure": {"cell": {"a": 5.088, "c": 2.943}, "sites": [["Sm", "1a", 0, 0, 0], ["Co", "3g", 0.5, 0, 0.5], ["B", "2c", "1/3", "2/3", 0]], "relaxed_in": "r²SCAN", "starting_structure": "a measured one from the Crystallography Open Database"}, "ground_state": {"method": "r²SCAN", "program": "our DFT code", "energy_above_hull_meV_per_atom": 55, "magnetic_order_without_4f_moments": "antiferromagnetic"}, "run_times": {"this_property": ["Our DFT code, r²SCAN single point with Bader charges (12 atoms, 850 k-points, spin-polarised): 70 s on 16 vCPUs (AMD EPYC)."]}}